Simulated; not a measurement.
{"formula": "Ca2N", "space_group": "R-3m", "property": "the elastic constants, and the bulk, shear and Young's moduli", "method": {"name": "small strains, starting from the crystal as relaxed in rVV10", "program": "VASP 6.6.1", "run_in": "rVV10", "as_run": ["VASP strained the relaxed crystal, in rVV10."], "by_quantity": ["bulk modulus: rVV10, Hill's mean"], "in_general": "The cell is strained slightly along each independent direction, its atoms are relaxed, and the elastic constants are read from the stresses, in the ground state's own method and magnetic order. The moduli are Hill's means for a dense polycrystal at 0 K. They say how a perfect crystal gives at first, and nothing of when it yields or breaks. Our DFT code, VASP or ABINIT gives the forces and stresses, and our own scripts fit the constants to them. Outside our DFT code they also relax the atoms, and they correct VASP's stress for its cutoff."}, "notes": ["VASP strained the relaxed crystal, in rVV10."], "caution": "Some of these results are doubtful; see the notes after them.", "values": {"bulk_modulus_in_GPa": 36, "shear_modulus_in_GPa": 16, "Young's_modulus_in_GPa": 42}, "structure": {"cell": {"a": 3.603, "c": 19.004}, "sites": [["Ca", "6c", 0, 0, 0.2672], ["N", "3a", 0, 0, 0]], "relaxed_in": "rVV10", "starting_structure": "a measured one from the Crystallography Open Database"}, "notes_on_the_results": {"notes": ["Elastic constants in GPa (atoms relaxed under strains of about 2%, x along a and y in the plane of a and b): C₁₁ = 103, C₁₂ = 28.4, C₁₃ = 6.6, C₃₃ = 55.7, C₄₄ = 4.0, C₁₄ = −1.5.", "A polycrystal, by Hill's mean: bulk modulus 35.9 GPa, shear modulus 16.1 GPa, Young's modulus 42.0 GPa, Poisson's ratio 0.31. The crystal is so anisotropic that the mean is only a rough guide, since Reuss's and Voigt's bounds put the shear modulus between 8.4 and 23.8 GPa."]}, "run_times": {"this_calculation": ["The learned potential PET-OMat, finite-difference Hessian to precondition DFT's relaxation, 4 runs (3 atoms): 9 to 10 s each on 4 vCPUs (AMD EPYC), summing to 38 s.", "VASP, rVV10 relaxation in a fixed cell for the elastic constants, 4 runs (3 atoms, 20×20×20 k-mesh): from 25 min (3 steps) to 39 min (4 steps) on 16 vCPUs, summing to 2.0 h.", "Together these used 32 vCPU-hours."]}}